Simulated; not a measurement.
{"formula": "Cu2VBr6", "space_group": "C2/c", "property": "electric field gradients and quadrupole couplings", "method": {"name": "r²SCAN+U+rVV10 (U = 1 eV on V)", "program": "dft", "known_error": "In our tests on 74 crystals, none a known magnet or with a U, 83 quadrupole couplings lay typically 10% from the measured ones, but small ones can be far off, and in four salts with nearly degenerate d orbitals Fe's Mössbauer splittings were mostly 1.6 to 3 times too large."}, "notes": ["The gradients are for atoms at rest. Vzz is the tensor's principal value of largest size. A coupling is the size of eQVzz/h, for the isotope's tabulated quadrupole moment Q (Stone, IAEA, INDC(NDS)-0833, 2021). A site's number counts its element's sites in the structure's order.", "The gradients are those of the magnetic state, whose order, uneven filling of the orbitals or slight distortion can give a site a gradient or an asymmetry that the structure's symmetry forbids. Where it makes a site's atoms differ, the largest is given. An NQR line leaves out the hyperfine field of that order, which would split it.", "The remaining notes are on the crystal's structure and ground state.", "r²SCAN binds monovalent Cu in halides too weakly against divalent Cu and the metal, by 0.3 to 0.5 eV for each Cu atom in our tests against measurement. So it makes the real CuCl, CuBr and CuI unstable, and halides with less Cu too stable.", "r²SCAN+U+rVV10 can choose the wrong magnetic order, or give one to a crystal that really has none."], "caution": "Some of these results are doubtful; see the notes after them.", "values": {"sites": {"Cu": {"Vzz_1e21_V_per_m2": -4.03, "asymmetry": 0.66, "Vzz_axis": "at 70° to its shortest bond (to Br)", "isotope": "63Cu", "quadrupole_coupling_size_MHz": 21.5, "highest_NQR_line_MHz": 11.5}, "V": {"Vzz_1e21_V_per_m2": -6.7, "asymmetry": 0.22, "isotope": "51V", "quadrupole_coupling_size_MHz": 8.42, "highest_NQR_line_MHz": 1.8}, "Br1": {"Vzz_1e21_V_per_m2": -22.1, "asymmetry": 0.19, "isotope": "79Br", "quadrupole_coupling_size_MHz": 165, "highest_NQR_line_MHz": 82.9}, "Br2": {"Vzz_1e21_V_per_m2": -22.3, "asymmetry": 0.93, "isotope": "79Br", "quadrupole_coupling_size_MHz": 167, "highest_NQR_line_MHz": 94.4}, "Br3": {"Vzz_1e21_V_per_m2": -16.9, "asymmetry": 0.59, "isotope": "79Br", "quadrupole_coupling_size_MHz": 126, "highest_NQR_line_MHz": 66.8}}}, "structure": {"cell": {"a": 12.655, "b": 12.115, "c": 6.35, "beta": 104.09}, "sites": [["Cu", "8f", 0.0747, 0.0942, 0.1377], ["V", "4e", 0, 0.4171, 0.25], ["Br", "8f", 0.1202, 0.4336, 0.6266], ["Br", "8f", 0.1274, 0.2797, 0.1371], ["Br", "8f", 0.1161, 0.0893, 0.5733]], "relaxed_in": "r²SCAN+U+rVV10 (U = 1 eV on V)", "starting_structure": "a calculated one from the Alexandria database"}, "ground_state": {"method": "r²SCAN+U+rVV10", "program": "dft", "energy_above_hull_meV_per_atom": 54, "magnetic_order": "ferrimagnetic", "kind_of_order_is_decided_in_this_method": false}, "notes_on_the_results": {"notes": ["By Löwdin's projections, Cu's d orbitals hold 9.67 electrons, and dxy + dx²−y² − (dxz + dyz)/2 − dz² is −0.24, with z along the axis of Vzz. These counts move charge from anions to cations, so they compare only between sites with like neighbours, and to about 0.03 electron. A positive imbalance makes Vzz more positive, but uneven p orbitals, which aren't counted, often outweigh it.", "At V, Br1, Br2 and Br3, a coarser mesh of k-points may change the gradient by up to a quarter, or by 0.04 × 10²¹ V/m² where it is small.", "Where the asymmetry is near 1, Vzz's sign and axis say little.", "The remaining notes are on the crystal's structure and ground state.", "The crystal's relaxation moved far from the starting structure.", "The magnetic order is undecided, since the lowest states are too close to rank with confidence.", "The gap depends on the order: in r²SCAN+U+rVV10 and on the same k-points, another state, with opposed spins and no net moment, has a gap of 0.23 eV.", "The electrons with a U may settle in several states, and this is the lowest that a search found in this cell.", "The crystal comes out as a metal with its U, which suits insulators: a U favours moments, and an order of charges or orbitals that would open a gap can be missed."]}, "run_times": {"this_property": ["r²SCAN+U+rVV10 single point with electric field gradients, 2 runs (18 atoms, spin-polarised): 1.9 min (196 k-points) and 3.1 min (384 k-points) on 16 vCPUs (Intel Xeon).", "r²SCAN+U+rVV10 single point (18 atoms, 224 k-points, spin-polarised): 52 s on 16 vCPUs (AMD EPYC).", "Together these used 94 vCPU-minutes."]}}